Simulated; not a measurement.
{"material": "amorphous Fe₅₇B₂₀Hf₁₃W₁₀", "nominal_atomic_percent": {"B": 20.0, "Fe": 57.0, "Hf": 13.0, "W": 10.0}, "how_its_cells_were_made": "The learned potential PET-OMat-S 1.0 cooled 4 melts of about 100 atoms (starting temperature 4400 to 4500 K) at 120 K/ps, with its pressure corrected to DFT's, to 45% of their starting temperature, and then to 300 K in a few ps. VASP, in r²SCAN at one k-point, with collinear spin from a ferromagnetic start, then relaxed each glass's atoms and volume at 0 K. So fast a quench leaves more disorder than a real glass has, and the composition may really crystallise or unmix.", "cell": "Number 1 of 4. One cell's values scatter about the glass's.", "atoms_in_the_cell": {"B": 20, "Fe": 57, "Hf": 13, "W": 10}, "structure": {"method": "A learned potential's quench, relaxed in r²SCAN by VASP.", "cubic_cell_side_angstrom": 10.669, "positions_angstrom": {"B": [[0.15, 6.73, 9.07], [6.24, 9.82, 7.83], [10.03, 4.58, 5.42], [4.93, 4.59, 6.8], [6.09, 1.05, 4.14], [2.91, 3.12, 3.51], [3.06, 0.77, 0.18], [2.28, 9.71, 7.51], [2.01, 10.1, 3.59], [9.94, 7.68, 5.25], [6.94, 7.05, 5.0], [4.75, 4.79, 0.24], [7.88, 6.49, 8.38], [9.65, 1.36, 2.68], [10.65, 2.48, 8.14], [6.38, 0.88, 7.59], [5.73, 4.4, 3.34], [5.85, 8.42, 5.14], [6.04, 4.11, 9.9], [5.2, 0.12, 2.94]], "Fe": [[8.19, 6.25, 1.25], [7.13, 2.94, 3.66], [3.2, 9.44, 0.2], [0.65, 6.16, 6.12], [1.95, 6.13, 8.68], [10.06, 0.59, 8.7], [8.49, 7.9, 3.63], [6.41, 4.32, 1.42], [5.0, 2.35, 2.64], [8.72, 3.43, 1.62], [2.68, 2.22, 1.67], [8.33, 0.16, 6.96], [6.72, 9.52, 3.57], [2.95, 5.32, 6.59], [7.96, 8.71, 8.61], [2.49, 7.66, 6.41], [6.76, 4.83, 7.84], [9.88, 3.05, 3.86], [10.09, 3.12, 10.0], [4.11, 4.56, 8.94], [1.52, 10.32, 9.34], [1.5, 3.9, 8.03], [2.47, 4.25, 0.1], [1.08, 8.16, 4.37], [8.16, 4.61, 10.11], [0.3, 2.65, 1.46], [6.36, 5.08, 5.36], [2.15, 9.87, 5.57], [2.91, 8.36, 8.76], [8.13, 8.78, 5.82], [3.95, 8.96, 4.07], [0.02, 6.0, 3.78], [4.26, 4.11, 4.73], [4.7, 6.74, 5.57], [4.42, 2.65, 10.64], [4.4, 6.67, 8.04], [3.35, 0.09, 2.25], [8.97, 10.05, 2.39], [1.23, 1.6, 3.64], [8.62, 6.33, 6.09], [2.16, 8.39, 2.26], [4.41, 8.99, 6.76], [10.07, 2.32, 6.18], [8.2, 1.12, 4.61], [5.2, 0.4, 0.62], [9.09, 7.13, 9.93], [1.47, 4.26, 2.6], [6.14, 10.42, 5.8], [6.48, 7.55, 7.12], [7.14, 0.91, 2.19], [8.21, 3.71, 5.86], [6.83, 2.3, 0.17], [9.63, 9.56, 10.27], [7.1, 0.24, 9.49], [3.97, 4.47, 2.13], [4.93, 8.94, 1.72], [5.53, 2.62, 8.5]], "Hf": [[7.4, 8.87, 0.82], [2.69, 6.22, 3.93], [10.27, 10.25, 4.61], [0.08, 5.42, 0.59], [10.66, 8.62, 7.49], [3.68, 1.14, 4.77], [0.85, 10.65, 1.4], [8.13, 2.47, 8.31], [9.79, 4.95, 7.98], [5.71, 6.8, 2.88], [8.23, 5.27, 3.59], [3.46, 6.75, 0.39], [4.1, 0.41, 8.53]], "W": [[10.17, 7.95, 1.87], [6.01, 2.4, 6.02], [6.32, 6.42, 10.05], [5.27, 8.71, 9.51], [1.67, 2.08, 9.73], [1.5, 1.13, 6.98], [3.48, 2.87, 7.06], [1.5, 3.63, 5.24], [0.99, 8.12, 10.45], [9.05, 1.12, 0.41]]}}, "density": {"method": "The volume that VASP's r²SCAN gave after the learned potential's quench.", "known_error": "Against 31 measured amorphous metals it was 3% high on average, and its root-mean-square error in a change was 9%.", "g_per_cm3": 10.3}}